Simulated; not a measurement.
{"formula": "MgPd2Pt4", "space_group": "C2/m", "property": "plasma frequency and Fermi velocity", "method": {"name": "r²SCAN", "program": "The DFT code and BoltzTraP2 26.3.1", "known_error": "In our tests on 28 metals, its plasma frequencies missed the measured ones by 13% in the median and were mostly too high, most of all in the magnets Fe and FeSn, at 1.7 and 2.6 times the measured."}, "notes": ["BoltzTraP2 interpolated the bands from 11908 irreducible k-points. The sums over the Fermi surface are at 300 K, without spin–orbit coupling. The plasma frequency is Drude's, unscreened. All electrons are taken to have one mean free path λ, which isn't calculated. Correlations that make electrons heavier are left out."], "structure": {"cell": {"a": 8.683, "b": 3.952, "c": 6.293, "beta": 99.87}, "sites": [["Mg", "2a", 0, 0, 0], ["Pd", "4i", 0.2881, 0, 0.8607], ["Pt", "4i", 0.1432, 0, 0.4256], ["Pt", "4i", 0.4293, 0, 0.2875]], "relaxed_in": "r²SCAN", "starting_structure": "a calculated one from the Alexandria database"}, "values": {"plasma_frequency_eV": 3.26, "rms_fermi_velocity_1e5_m_per_s": 2.3, "resistivity_times_mean_free_path_1e-16_ohm_m2": 13.8, "lowest_plasma_frequency_eV": 2.83, "highest_plasma_frequency_eV": 3.47, "resistivity_times_mean_free_path_along_best_axis_1e-16_ohm_m2": 12.4, "resistivity_times_mean_free_path_along_worst_axis_1e-16_ohm_m2": 17.1}, "ground_state": {"method": "r²SCAN", "program": "dft", "energy_above_hull_meV_per_atom": 58, "magnetic_order": "none"}, "notes_on_the_results": {"notes": ["The plasma frequency is 3.47 eV at 6° from [10−1], 3.43 along b and 2.83 at 24° from [101], with a root mean square of 3.26. On their own k-mesh, these sums have 1.17 states per eV and atom at the Fermi level.", "The resistivity times λ is 12.4 × 10⁻¹⁶ Ω m² at 3° from [10−1], 12.6 along b and 17.1 at 21° from [101], with a harmonic mean of 13.8."]}, "run_times": {"this_property": ["r²SCAN single point with band energies, 20 runs (7 atoms, 480 k-points): from 9 s (bands at 216 k-points) to 23 s (bands at 1,323 k-points) on 16 vCPUs (AMD EPYC), summing to 5.3 min.", "BoltzTraP2, band interpolation and Boltzmann transport, 3 runs (7 atoms, 7 bands): from 5 s (216 irreducible k-points) to 12 s (1,403 irreducible k-points) on 4 vCPUs (AMD EPYC), summing to 24 s.", "BoltzTraP2, band interpolation and Boltzmann transport, 2 runs (7 atoms, 7 bands): 44 s (4,095 irreducible k-points) and 9.2 min (11,908 irreducible k-points) on 32 vCPUs (AMD EPYC).", "Together these used 6.7 vCPU-hours."]}}